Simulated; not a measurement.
{"formula": "Sb2Se3", "space_group": "Fdd2", "property": "surface energy and band edges", "of": {"face": "(1 1 0)", "termination": "SbSe, with Se at 0.90 Å beneath it as cut"}, "method": {"name": "r²SCAN+rVV10 on a slab, with HSE06 for the band edges that are marked so", "program": "dft", "known_error": "In our tests on ten faces, ionisation energies were on average 0.4 eV off in HSE06 and 0.8 in r²SCAN, and up to 1.1 and 1.7 too low (MgO), and seven faces' affinities 0.3 and 0.4 eV off on average, and up to 0.9 and 1.2; the surface energy is untested."}, "notes": ["The slab is bare and stoichiometric. A learned potential (PET-OMat) chose its cut and starting positions, from which r²SCAN+rVV10 relaxed it, with its middle held. A reconstruction may have been missed.", "The remaining notes are on the crystal's structure and ground state.", "The ground state's two gaps alone don't show whether spin–orbit coupling has inverted the bands.", "With spin–orbit coupling a gap in r²SCAN+rVV10 is usually too narrow, unless the bands are inverted, so it needn't be nearer the real one than the gap without."], "caution": "Some of these results are doubtful; see the notes after them.", "structure": {"cell": {"a": 12.58, "b": 13.102, "c": 6.902}, "sites": [["Sb", "16b", 0.1213, 0.1967, 0], ["Se", "8a", 0, 0, 0.0743], ["Se", "16b", 0.0502, 0.1352, 0.6148]], "relaxed_in": "r²SCAN+rVV10", "starting_structure": "a calculated one from the Alexandria database", "slab": {"atoms": 50, "thickness_A": 22.7, "surface_cell": {"a": 6.9, "b": 9.08, "gamma": 90.0}}}, "values": {"surface_energy_J_per_m2": null, "ionisation_energy_eV": 4.55, "electron_affinity_eV": 4.25, "ionisation_energy_hse06_eV": 4.67, "electron_affinity_hse06_eV": 4.13, "gap_at_face_eV": 0.3, "tensile_surface_stress_averaged_over_directions_N_per_m": -0.4, "outer_atoms_move_out_from_slab_middle_A": {"Sb": -0.01, "Se": 0.03}}, "measured": ["Measured on Sb2Se3 (Pnma): electron affinity 4.15 eV.", "Measured on Sb2Se3 (orthorhombic, Pbnm setting, Pnma): ionisation energy 5.13 eV ((100) face, XPS valence band edge and secondary electron cut-off)."], "ground_state": {"method": "r²SCAN+rVV10", "program": "dft", "energy_above_hull_meV_per_atom": 107, "magnetic_order": "none"}, "notes_on_the_results": {"notes": ["Relaxed in a learned potential, the crystal would itself distort in this face's cell. That may have lowered the surface energy by up to 0.03 J/m², so it isn't given as a value. The slab's free planes may have distorted too, so its other values are less sure.", "The cut breaks 6.4 Sb–Se (2.92 to 3.04 Å) bonds per nm², besides 3.2 Sb–Se (3.18 Å) contacts, for the two new faces together.", "The values leave out spin–orbit coupling, which takes the crystal's gap from 0.30 to 0.17 eV, and can move both band edges. If it inverts the bands, the real face may have states that cross the gap.", "The remaining notes are on the crystal's structure and ground state.", "The crystal lies 107 meV per atom above another structure of this formula, a measured one (COD 1537807) in space group Pnma, whose strongest bonds, judged by their lengths, form chains.", "In r²SCAN+rVV10, a gap as narrow as this crystal's is often half the real one, or less."]}, "run_times": {"this_property": ["The learned potential PET-OMat, first guess at the structure, which DFT may not use (10 atoms): 8 s on 4 vCPUs (AMD EPYC).", "The learned potential PET-OMat, screening and relaxations of candidate slabs, 4 runs (at most 128 atoms): from 49 s (1 face) to 4.5 min (12 faces) on 16 vCPUs, summing to 7.8 min.", "r²SCAN+rVV10 relaxation in a fixed cell, 6 runs (cell with vacuum): from 40 s (30 atoms, 12 k-points, 7 steps) to 2.0 min (50 atoms, 12 k-points, 8 steps) on 16 vCPUs (AMD EPYC), summing to 7.2 min.", "r²SCAN+rVV10 single point, 8 runs (cell with vacuum): from 15 s (30 atoms, 9 k-points) to 56 s (50 atoms, 20 k-points) on 16 vCPUs (AMD EPYC), summing to 4.2 min.", "r²SCAN+rVV10 single point, 3 runs (10 atoms): from 20 s (120 k-points) to 25 s (160 k-points) on 4 vCPUs (AMD EPYC), summing to 66 s.", "r²SCAN+rVV10 single point with band energies, 3 runs (20 k-points, cell with vacuum): from 87 s (40 atoms, bands at 20 k-points) to 2.1 min (50 atoms, bands at 14 k-points) on 16 vCPUs (AMD EPYC), summing to 5.2 min.", "r²SCAN+rVV10 single point with band energies, 2 runs (10 atoms, bands at 1 k-point): 8 s (4×4×4 k-mesh) and 11 s (5×5×5 k-mesh) on 4 vCPUs (AMD EPYC).", "HSE06 single point with band energies, 3 runs (10 atoms, 4×4×4 k-mesh): from 53 s (bands at 2 k-points) to 87 s (bands at 16 k-points) on 16 vCPUs (AMD EPYC), summing to 3.7 min.", "HSE06 single point, 2 runs (30 atoms, cell with vacuum): 94 s (6 k-points) and 2.1 min (9 k-points) on 16 vCPUs (AMD EPYC).", "Together these used 8.6 vCPU-hours.", "These runs were for 3 cuts of its faces together."]}}